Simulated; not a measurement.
{"material": "amorphous SiO₂/largely crystalline HfO₂ with an oxide layer of Mo", "family": "dipole layers between amorphous silica and largely crystalline hafnia", "design": {"dopant": "Mo", "codopant": null, "share": 50}, "added_cations_1e14_per_cm2": {"Mo": 7.26}, "method": "Learned potentials made this structure. NEP89 quenched the two films, and PET-MAD relaxed them, and then, with every mass set to 25 u, melted the middle of the stack at 5000 K, held it at 3200 K for 4.5 ps, cooled it to 1400 K in 9 ps and then to 100 K, and relaxed it. r²SCAN at 500 eV (PAW, Γ point, dipole correction) then relaxed it for up to 12 steps, towards 0.12 eV/Å. Atoms tagged 0 stayed where the potentials put them, and those tagged 2 moved as one body. The undoped stacks' and crystalline oxides' values were calculated beforehand in the DFT code, with the same PAW files. A threshold shift is the vacuum step of a blank, which is the same stack with a layer of HfO₂, less this stack's.", "check_against_measurements": "This method missed its check: for six elements, differences between mean shifts were 0.32 V off, where 0.25 was allowed and predicting no change gives 0.44. That supports a large change's direction, and not its size. The other quantities are unchecked. No measured shift was compared for Mo.", "limits": "There is no silicon channel, gate metal or fixed charge, and the layer was put at the interface by hand. The potentials have no explicit long-range electrostatics. PET-MAD's energies favour large dipoles more than r²SCAN's do, so it probably exaggerates differences between layers. The slab's free faces can set its gap. The melt's height is fixed by an assumed volume for each oxide, which the added thickness mostly repeats.", "note": "This is one small glass. Its step scatters from glass to glass by 0.6 to 1.2 V, depending on the layer, so only the mean of many is a prediction. A state's shares are as the DFT code divides it among the atoms, and another division would give other shares.", "zero_of_the_shifts": "The blank only adds HfO₂ to HfO₂, which should shift nothing, yet its vacuum step lies 0.26 ± 0.05 V from that of the stack with no layer, for an unknown cause. So the zero of these shifts is unsure by about that much, and those from the blank were mostly more negative than the measured ones. This layer's mean shift is negative from the blank and positive from the stack with no layer, so the calculation doesn't show which way it moves a threshold.", "threshold_shift_of_all_cells_V": {"mean": -0.252, "standard_error": 0.083, "cells": 124, "mean_from_the_stack_with_no_layer": 0.008}, "r2SCAN": {"vacuum_step_hafnia_less_silica_eV": 0.544, "slab_gap_eV": 1.698, "highest_filled_state_shares": {"Si": 0.0, "O": 0.94, "Hf": 0.05, "Mo": 0.0}, "lowest_empty_state_shares": {"Si": 0.0, "O": 0.39, "Hf": 0.01, "Mo": 0.59}, "threshold_shift_V": -0.94, "largest_force_left_eV_per_angstrom": 0.16, "dopants": {"Mo": {"effective_coordination_number": 4.33, "oxygen_bond_angstrom": 1.814, "share_of_its_oxygens_on_Si": 0.09, "share_of_its_oxygens_on_Hf": 0.53}}, "Si_O_Si_bridges": 46, "oxygens_on_one_Si": 4, "O_O_bonds": 0}, "structure_from_the_learned_potentials": {"cell_angstrom": [10.5, 10.5, 32.0], "elements": "Si O O Si Si Si Si O O Si Si O Si O O O O O O Si O O Si O O O O Si O Si O Si O O O O O O Si O O O Si O Si O Si Si O Si O Si Si O O Si O O O O O O O Si O Si O O O O O O O O O O Hf O O O O O O Hf Hf O Hf Hf Hf Hf O Hf O O Hf Hf Hf O O O O O O Hf Hf O O O O O O O Hf O O Hf O O O O O Hf O Hf O O O O O O O Hf O Hf O Hf Hf O O O Hf O Hf Hf O Mo O O O O O O O O O Mo O O Mo O O O O O Mo O Mo O O O O O O Mo Mo Mo", "tags": "11100111110010101000110110011010100010101011100001110010100110110111010111121121121111111211121121112122112111212211122121112212122112112111221111111111111111111111111111111111", "positions_angstrom": [[10.288, 7.811, 12.733], [4.254, 4.232, 10.836], [1.872, 9.35, 10.656], [3.596, 3.694, 6.781], [5.059, 10.08, 8.601], [7.047, 4.455, 12.321], [2.613, 6.55, 12.015], [1.245, 1.115, 11.795], [8.355, 4.428, 13.242], [10.368, 6.106, 15.143], [6.963, 6.134, 8.368], [6.933, 4.547, 8.659], [0.606, 10.24, 11.187], [4.485, 0.013, 5.39], [5.663, 3.884, 12.968], [4.47, 0.942, 7.904], [5.641, 10.185, 14.778], [0.477, 1.61, 8.048], [4.698, 9.013, 7.453], [1.615, 8.083, 7.24], [6.959, 8.615, 12.104], [10.216, 5.778, 9.516], [4.222, 6.594, 6.734], [0.082, 4.151, 11.632], [7.565, 3.631, 11.01], [10.227, 4.294, 7.39], [6.672, 10.283, 8.767], [3.411, 9.291, 11.164], [3.275, 2.711, 12.77], [5.058, 1.201, 6.387], [0.22, 4.498, 18.173], [3.952, 9.093, 5.989], [10.123, 0.006, 9.925], [4.401, 7.62, 5.453], [2.312, 8.982, 6.03], [0.42, 6.954, 7.167], [9.967, 7.457, 14.288], [8.428, 6.353, 7.666], [4.242, 3.048, 9.733], [5.656, 6.439, 7.476], [9.107, 7.207, 11.746], [4.059, 3.789, 8.328], [2.833, 1.475, 11.799], [3.236, 1.893, 10.272], [7.1, 3.197, 9.527], [4.502, 2.638, 5.937], [7.608, 0.792, 7.868], [0.862, 3.185, 7.865], [8.03, 2.126, 8.74], [7.517, 7.231, 11.313], [0.177, 4.895, 14.122], [0.782, 4.865, 10.342], [9.959, 5.845, 7.906], [2.048, 3.235, 6.764], [7.144, 7.838, 14.836], [10.395, 0.1, 8.301], [7.116, 7.093, 9.735], [1.39, 3.783, 9.291], [3.802, 5.15, 6.132], [4.449, 9.55, 9.969], [2.793, 9.345, 17.575], [8.996, 0.065, 7.439], [3.374, 5.432, 12.939], [4.135, 4.079, 12.445], [0.916, 9.347, 8.04], [9.894, 3.91, 13.103], [5.718, 2.394, 9.738], [3.648, 7.797, 11.764], [6.688, 1.162, 6.552], [2.051, 5.8, 10.7], [2.917, 7.122, 7.648], [6.731, 6.009, 12.005], [8.202, 9.029, 19.23], [8.98, 9.888, 21.899], [6.622, 5.134, 15.335], [6.786, 0.264, 26.61], [9.187, 0.29, 18.742], [10.079, 7.08, 19.09], [8.715, 6.04, 24.97], [1.669, 2.845, 19.658], [3.829, 2.312, 22.465], [9.98, 4.0, 24.228], [4.922, 2.494, 19.439], [3.411, 3.01, 20.604], [7.063, 10.337, 21.638], [9.569, 5.244, 21.9], [1.899, 9.934, 21.091], [7.526, 5.412, 21.784], [0.167, 2.354, 23.177], [5.313, 5.84, 25.479], [6.28, 1.605, 21.766], [5.616, 2.324, 23.576], [9.887, 0.161, 16.714], [3.626, 9.432, 25.438], [4.68, 8.321, 21.96], [10.367, 5.905, 23.686], [7.652, 7.618, 24.263], [3.817, 7.261, 23.324], [9.096, 5.954, 16.15], [1.315, 3.628, 22.05], [6.698, 4.842, 26.453], [9.964, 2.197, 18.742], [0.418, 7.541, 24.734], [5.546, 9.883, 25.419], [6.636, 7.656, 19.249], [3.519, 4.797, 21.577], [7.459, 2.707, 24.52], [6.559, 5.979, 23.584], [9.542, 2.444, 21.578], [3.125, 8.293, 20.485], [2.037, 2.503, 24.354], [0.785, 8.446, 21.924], [2.79, 0.575, 24.182], [6.111, 7.911, 25.59], [5.119, 0.243, 17.617], [3.208, 6.258, 20.187], [3.559, 9.956, 22.551], [6.431, 0.296, 23.802], [4.671, 4.127, 24.456], [2.475, 6.802, 18.278], [3.559, 6.572, 25.981], [2.891, 4.077, 23.44], [2.734, 3.293, 17.293], [10.334, 3.885, 20.452], [8.594, 9.298, 24.881], [9.938, 0.832, 24.325], [3.94, 4.72, 19.091], [8.95, 2.427, 26.559], [6.229, 3.931, 21.757], [1.886, 5.666, 23.947], [4.506, 1.318, 25.006], [6.794, 2.804, 20.129], [1.302, 5.591, 20.088], [8.228, 0.956, 25.44], [7.71, 1.02, 19.848], [10.236, 9.329, 23.664], [8.352, 4.083, 25.654], [9.155, 7.532, 22.844], [1.297, 0.72, 22.449], [8.198, 4.262, 20.045], [2.509, 7.699, 24.737], [1.504, 9.63, 24.486], [9.561, 8.234, 20.776], [9.136, 1.722, 15.368], [0.35, 2.596, 16.119], [7.006, 9.203, 13.894], [9.842, 2.386, 13.641], [7.055, 1.962, 14.624], [10.352, 9.391, 12.352], [7.504, 0.912, 16.916], [3.272, 0.344, 19.817], [0.206, 9.887, 19.742], [7.864, 7.043, 20.707], [1.589, 0.915, 17.709], [3.604, 0.068, 12.182], [1.124, 9.753, 16.707], [6.382, 3.793, 17.86], [0.442, 8.206, 17.084], [4.531, 3.951, 17.545], [1.268, 7.184, 12.628], [4.91, 8.092, 18.268], [1.084, 6.036, 16.21], [8.374, 10.216, 14.248], [1.516, 9.839, 15.068], [1.085, 2.625, 17.742], [4.861, 2.392, 16.169], [6.1, 1.18, 15.86], [4.4, 5.248, 16.514], [5.285, 6.77, 20.642], [8.452, 3.354, 16.333], [6.525, 8.595, 22.697], [7.123, 6.278, 17.901], [5.678, 9.477, 20.297], [4.211, 9.723, 18.669], [0.812, 6.262, 18.123], [7.614, 4.967, 16.658]]}, "structure_after_r2SCAN": {"cell_angstrom": [10.5, 10.5, 32.0], "elements": "Si O O Si Si Si Si O O Si Si O Si O O O O O O Si O O Si O O O O Si O Si O Si O O O O O O Si O O O Si O Si O Si Si O Si O Si Si O O Si O O O O O O O Si O Si O O O O O O O O O O Hf O O O O O O Hf Hf O Hf Hf Hf Hf O Hf O O Hf Hf Hf O O O O O O Hf Hf O O O O O O O Hf O O Hf O O O O O Hf O Hf O O O O O O O Hf O Hf O Hf Hf O O O Hf O Hf Hf O Mo O O O O O O O O O Mo O O Mo O O O O O Mo O Mo O O O O O O Mo Mo Mo", "tags": "11100111110010101000110110011010100010101011100001110010100110110111010111121121121111111211121121112122112111212211122121112212122112112111221111111111111111111111111111111111", "positions_angstrom": [[10.25, 7.839, 12.678], [4.25, 4.242, 10.829], [1.864, 9.392, 10.631], [3.596, 3.694, 6.781], [5.059, 10.08, 8.601], [7.015, 4.485, 12.305], [2.59, 6.576, 11.993], [1.225, 1.147, 11.774], [8.332, 4.492, 13.207], [10.314, 6.19, 15.106], [6.963, 6.134, 8.368], [6.933, 4.547, 8.659], [0.594, 10.271, 11.169], [4.485, 0.013, 5.39], [5.636, 3.916, 12.962], [4.47, 0.942, 7.904], [5.571, 10.274, 14.641], [0.477, 1.61, 8.048], [4.698, 9.013, 7.453], [1.615, 8.083, 7.24], [6.892, 8.642, 12.03], [10.225, 5.797, 9.507], [4.222, 6.594, 6.734], [0.085, 4.202, 11.611], [7.547, 3.638, 11.01], [10.227, 4.294, 7.39], [6.672, 10.283, 8.767], [3.393, 9.321, 11.159], [3.244, 2.742, 12.753], [5.058, 1.201, 6.387], [0.016, 4.658, 18.119], [3.952, 9.093, 5.989], [10.105, 0.022, 9.912], [4.401, 7.62, 5.453], [2.312, 8.982, 6.03], [0.42, 6.954, 7.167], [9.922, 7.526, 14.229], [8.428, 6.353, 7.666], [4.239, 3.053, 9.736], [5.656, 6.439, 7.476], [9.059, 7.238, 11.704], [4.059, 3.789, 8.328], [2.811, 1.499, 11.794], [3.229, 1.902, 10.265], [7.095, 3.197, 9.529], [4.502, 2.638, 5.937], [7.608, 0.792, 7.868], [0.862, 3.185, 7.865], [8.03, 2.126, 8.74], [7.471, 7.261, 11.288], [0.121, 4.98, 14.086], [0.798, 4.888, 10.324], [9.959, 5.845, 7.906], [2.048, 3.235, 6.764], [7.169, 7.986, 14.814], [10.395, 0.1, 8.301], [7.091, 7.111, 9.707], [1.39, 3.783, 9.291], [3.802, 5.15, 6.132], [4.445, 9.565, 9.971], [2.672, 9.576, 17.297], [8.996, 0.065, 7.439], [3.346, 5.462, 12.918], [4.11, 4.106, 12.438], [0.916, 9.347, 8.04], [9.872, 3.979, 13.069], [5.712, 2.396, 9.734], [3.618, 7.829, 11.759], [6.688, 1.162, 6.552], [2.072, 5.822, 10.661], [2.917, 7.122, 7.648], [6.684, 6.029, 11.96], [8.008, 9.214, 18.934], [8.682, 10.102, 21.691], [6.58, 5.387, 15.174], [6.458, 0.476, 26.431], [8.971, 0.463, 18.595], [9.798, 7.281, 18.912], [8.388, 6.252, 24.791], [1.652, 3.129, 19.567], [3.587, 2.593, 22.258], [9.652, 4.212, 24.05], [4.722, 2.575, 19.038], [3.496, 3.363, 20.4], [6.792, 10.648, 21.509], [9.123, 5.524, 21.69], [1.647, 10.147, 20.935], [6.94, 5.675, 21.44], [-0.149, 2.568, 23.023], [4.986, 6.052, 25.301], [6.199, 2.028, 21.651], [5.275, 2.53, 23.481], [9.726, 0.342, 16.582], [3.298, 9.644, 25.259], [4.43, 8.54, 21.846], [10.021, 6.103, 23.475], [7.325, 7.83, 24.085], [3.601, 7.486, 23.219], [9.045, 6.102, 16.134], [0.879, 4.001, 21.962], [6.37, 5.054, 26.275], [9.807, 2.36, 18.732], [0.09, 7.753, 24.555], [5.218, 10.095, 25.241], [6.448, 7.935, 19.057], [3.165, 5.124, 21.4], [7.132, 2.919, 24.342], [6.266, 6.138, 23.312], [9.246, 2.672, 21.405], [2.909, 8.498, 20.379], [1.71, 2.715, 24.176], [0.539, 8.662, 21.774], [2.462, 0.787, 24.004], [5.784, 8.123, 25.411], [5.08, 0.239, 17.443], [3.062, 6.516, 19.925], [3.31, 10.198, 22.387], [6.104, 0.508, 23.624], [4.344, 4.339, 24.278], [2.229, 7.096, 18.124], [3.232, 6.784, 25.803], [2.535, 4.31, 23.222], [2.604, 3.378, 17.164], [10.014, 4.171, 20.368], [8.267, 9.51, 24.702], [9.611, 1.044, 24.146], [3.847, 4.962, 18.859], [8.623, 2.639, 26.38], [5.606, 4.274, 20.981], [1.559, 5.878, 23.769], [4.178, 1.53, 24.828], [6.602, 2.99, 19.75], [1.115, 5.871, 19.894], [7.9, 1.168, 25.262], [7.458, 1.159, 19.678], [9.912, 9.526, 23.509], [8.024, 4.295, 25.476], [8.872, 7.795, 22.689], [1.036, 0.966, 22.257], [7.952, 4.466, 19.785], [2.182, 7.911, 24.559], [1.177, 9.842, 24.307], [9.326, 8.424, 20.626], [9.057, 1.931, 15.346], [0.216, 2.82, 16.131], [6.955, 9.295, 13.805], [9.822, 2.459, 13.593], [6.981, 2.048, 14.524], [10.328, 9.414, 12.305], [7.397, 1.111, 16.864], [3.054, 0.468, 19.596], [-0.019, 10.055, 19.605], [7.611, 7.308, 20.513], [1.338, 1.047, 17.683], [3.583, 0.094, 12.176], [0.97, 9.936, 16.525], [6.225, 3.997, 17.667], [0.305, 8.378, 16.871], [4.335, 4.051, 17.325], [1.221, 7.193, 12.561], [4.576, 8.146, 18.263], [1.03, 6.121, 16.153], [8.303, 10.329, 14.085], [1.322, 10.085, 14.881], [0.92, 2.777, 17.79], [4.746, 2.463, 16.005], [6.01, 1.271, 15.749], [4.245, 5.305, 16.23], [5.153, 6.962, 20.572], [8.301, 3.552, 16.231], [6.265, 8.839, 22.543], [6.922, 6.517, 17.73], [5.466, 9.705, 20.135], [4.023, 9.871, 18.515], [0.588, 6.437, 18.037], [7.477, 5.185, 16.559]]}, "run_times": ["melt and quench of 2 cells with the learned potential PET-MAD, 64 runs (176 atoms): 2,245 to 7,920 s each on 4 vCPUs (AMD EPYC, Intel Xeon).", "r²SCAN relaxation, 128 runs (176 atoms): 134 to 1,519 s each on 16 vCPUs (AMD EPYC, Intel Xeon).", "HSE06 single point, 4 runs (176 atoms): 613 to 1,022 s each on 16 vCPUs (AMD EPYC, Intel Xeon)."]}